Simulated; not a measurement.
{"material": "amorphous SiO₂/largely crystalline HfO₂ with an oxide layer of 75% Lu and 25% Sr", "family": "dipole layers between amorphous silica and largely crystalline hafnia", "design": {"dopant": "Lu", "codopant": "Sr", "share": 25}, "added_cations_1e14_per_cm2": {"Lu": 5.44, "Sr": 1.81}, "method": "Learned potentials made this structure. NEP89 quenched the two films, and PET-MAD relaxed them, and then, with every mass set to 25 u, melted the middle of the stack at 5000 K, held it at 3200 K for 4.5 ps, cooled it to 1400 K in 9 ps and then to 100 K, and relaxed it. r²SCAN at 500 eV (PAW, Γ point, dipole correction) then relaxed it for up to 12 steps, towards 0.12 eV/Å. Atoms tagged 0 stayed where the potentials put them, and those tagged 2 moved as one body. The undoped stacks' and crystalline oxides' values were calculated beforehand in the DFT code, with the same PAW files. A threshold shift is the vacuum step of a blank, which is the same stack with a layer of HfO₂, less this stack's.", "check_against_measurements": "This method missed its check: for six elements, differences between mean shifts were 0.32 V off, where 0.25 was allowed and predicting no change gives 0.44. That supports a large change's direction, and not its size. The other quantities are unchecked. No measured shift was compared for Lu. Measured with Sr alone, in other stacks: the most negative of five caps of unknown dose (Kirsch et al., Applied Physics Letters, 2008), whose shifts were 0.25 to 0.6 V in size (Sivasubramani et al., VLSI Symposium 2007).", "limits": "There is no silicon channel, gate metal or fixed charge, and the layer was put at the interface by hand. The potentials have no explicit long-range electrostatics. PET-MAD's energies favour large dipoles more than r²SCAN's do, so it probably exaggerates differences between layers. The slab's free faces can set its gap. The melt's height is fixed by an assumed volume for each oxide, which the added thickness mostly repeats.", "note": "This is one small glass. Its step scatters from glass to glass by 0.6 to 1.2 V, depending on the layer, so only the mean of many is a prediction. A state's shares are as the DFT code divides it among the atoms, and another division would give other shares.", "zero_of_the_shifts": "The blank only adds HfO₂ to HfO₂, which should shift nothing, yet its vacuum step lies 0.26 ± 0.05 V from that of the stack with no layer, for an unknown cause. So the zero of these shifts is unsure by about that much, and those from the blank were mostly more negative than the measured ones.", "threshold_shift_of_all_cells_V": {"mean": -0.418, "standard_error": 0.079, "cells": 126, "mean_from_the_stack_with_no_layer": -0.154}, "r2SCAN": {"vacuum_step_hafnia_less_silica_eV": 0.274, "slab_gap_eV": 3.653, "highest_filled_state_shares": {"O": 0.95, "Si": 0.0, "Hf": 0.05, "Lu": 0.0, "Sr": 0.0}, "lowest_empty_state_shares": {"O": 0.69, "Si": 0.26, "Hf": 0.01, "Lu": 0.02, "Sr": 0.02}, "threshold_shift_V": -1.867, "largest_force_left_eV_per_angstrom": 0.08, "dopants": {"Lu": {"effective_coordination_number": 4.66, "oxygen_bond_angstrom": 2.158, "share_of_its_oxygens_on_Si": 0.5, "share_of_its_oxygens_on_Hf": 0.55}, "Sr": {"effective_coordination_number": 3.92, "oxygen_bond_angstrom": 2.438, "share_of_its_oxygens_on_Si": 0.62, "share_of_its_oxygens_on_Hf": 0.25}}, "Si_O_Si_bridges": 41, "oxygens_on_one_Si": 14, "O_O_bonds": 0}, "structure_from_the_learned_potentials": {"cell_angstrom": [10.5, 10.5, 29.0], "elements": "O O O Si O Si O Si O O O Si Si O Si O Si O O Si O O O Si Si O O O Si Si O Si O Si O Si O Si O Si O O Si O Si O O O O Si O O O O O O O O O O Si O Si O Si O O O O O Si O O O O O Hf O Hf Hf Hf Hf O O O O Hf O O Hf O O Hf O O Hf O O Hf O O O Hf O O O O Hf O Hf Hf O O O Hf O Hf O Hf O Hf O O Hf O O O O O O O O O O Hf Hf O Hf O Hf O O Hf O O O Lu O Sr O Lu Sr Lu Lu O O O O O O Lu O Lu", "tags": "0001011001011100000101101101110001101010100110110100101011000011010100011111211122112121222222122211211121212212221112121112222121121121221221121111111111111111111", "positions_angstrom": [[5.747, 2.725, 7.55], [1.735, 3.892, 5.581], [0.318, 4.396, 7.728], [6.32, 3.002, 9.02], [6.294, 5.914, 7.41], [3.924, 4.637, 10.292], [0.669, 4.084, 10.344], [0.259, 4.372, 6.1], [9.318, 0.576, 5.32], [6.803, 5.007, 12.132], [5.131, 6.697, 5.314], [10.188, 7.19, 16.573], [1.15, 4.955, 9.059], [1.029, 6.972, 15.721], [8.843, 1.992, 5.98], [10.344, 5.91, 5.697], [7.461, 5.685, 8.512], [9.013, 8.357, 5.96], [1.593, 8.544, 7.684], [6.139, 9.253, 11.198], [6.5, 4.325, 5.359], [5.592, 8.856, 9.71], [2.476, 4.539, 14.884], [5.953, 2.95, 5.961], [1.507, 8.09, 9.224], [6.504, 7.724, 11.912], [3.918, 0.04, 8.546], [0.55, 3.03, 15.414], [1.728, 3.222, 14.311], [4.216, 8.936, 8.898], [9.634, 3.344, 5.49], [9.035, 6.769, 6.162], [1.346, 0.962, 8.352], [1.654, 3.271, 11.42], [3.069, 4.107, 11.544], [6.416, 5.857, 5.781], [0.548, 9.017, 10.092], [2.049, 9.017, 6.201], [6.987, 1.712, 9.714], [10.226, 0.905, 8.383], [7.254, 6.427, 9.916], [4.352, 7.884, 7.653], [3.193, 3.701, 6.309], [0.85, 6.567, 9.301], [6.262, 6.198, 11.253], [0.735, 9.336, 5.344], [3.006, 8.32, 9.807], [4.749, 5.989, 10.692], [9.304, 1.963, 7.549], [8.085, 0.965, 10.632], [8.743, 6.346, 7.734], [9.842, 10.011, 7.656], [0.962, 3.374, 12.882], [4.4, 3.028, 5.396], [10.025, 0.143, 12.873], [3.531, 5.275, 6.79], [5.062, 3.568, 9.854], [1.93, 1.769, 11.029], [7.236, 1.981, 5.645], [2.794, 10.474, 6.308], [9.833, 9.723, 6.056], [7.792, 6.409, 5.206], [8.614, 0.691, 13.448], [7.642, 9.993, 13.829], [3.943, 6.858, 6.417], [9.585, 0.966, 9.913], [7.516, 4.09, 8.829], [2.964, 2.153, 14.394], [2.828, 7.73, 5.603], [3.059, 2.506, 7.432], [2.815, 0.906, 7.661], [5.214, 10.149, 12.046], [9.173, 8.086, 15.736], [4.332, 5.152, 19.231], [9.559, 7.735, 12.993], [7.751, 2.748, 17.894], [0.413, 5.656, 23.363], [7.202, 5.511, 18.391], [0.312, 1.898, 19.566], [10.259, 1.348, 16.259], [2.164, 8.32, 22.259], [7.412, 5.656, 23.363], [9.168, 8.288, 20.128], [6.231, 7.97, 15.752], [7.414, 6.908, 21.78], [9.044, 0.523, 19.815], [9.162, 8.319, 22.262], [2.089, 9.345, 13.013], [7.411, 4.184, 21.976], [5.66, 3.069, 22.266], [0.412, 9.435, 21.976], [9.161, 4.508, 23.791], [7.414, 0.404, 23.369], [7.41, 1.658, 21.788], [0.059, 3.186, 17.981], [0.413, 0.403, 23.37], [5.667, 9.757, 23.791], [2.163, 4.506, 23.793], [0.48, 7.017, 19.661], [2.152, 2.732, 20.014], [7.415, 9.437, 21.972], [5.677, 7.773, 20.116], [7.537, 7.015, 19.691], [8.071, 1.652, 12.123], [5.658, 1.7, 23.742], [7.547, 8.32, 18.12], [2.161, 6.948, 23.731], [3.788, 7.018, 19.499], [5.662, 6.951, 23.733], [3.911, 5.656, 23.362], [6.701, 1.544, 16.491], [3.909, 4.183, 21.973], [9.16, 9.755, 23.794], [9.164, 1.698, 23.742], [8.924, 4.355, 18.469], [2.857, 3.433, 17.351], [5.792, 9.111, 17.326], [2.16, 1.696, 23.744], [9.135, 9.683, 18.368], [5.66, 4.51, 23.788], [4.155, 3.41, 15.761], [5.121, 2.517, 17.412], [4.244, 8.069, 17.882], [2.16, 3.066, 22.268], [0.412, 6.908, 21.778], [3.913, 6.909, 21.778], [2.165, 9.754, 23.789], [8.507, 0.357, 16.809], [9.165, 6.949, 23.735], [9.336, 5.75, 19.837], [0.637, 10.458, 15.395], [0.412, 1.656, 21.786], [0.369, 0.517, 18.098], [6.526, 0.31, 18.469], [9.16, 3.068, 22.267], [3.954, 3.28, 19.058], [3.91, 1.657, 21.786], [5.665, 8.32, 22.259], [9.095, 3.023, 20.122], [3.915, 0.403, 23.369], [3.917, 9.436, 21.975], [1.792, 5.967, 18.658], [7.323, 1.698, 19.65], [0.412, 4.183, 21.976], [7.656, 9.881, 10.805], [5.687, 2.784, 20.127], [1.392, 4.846, 16.77], [5.413, 0.092, 16.04], [9.189, 7.753, 10.77], [2.789, 4.88, 9.136], [1.141, 10.443, 11.582], [3.986, 10.45, 13.99], [7.49, 3.766, 13.745], [6.491, 6.01, 16.418], [9.757, 5.675, 17.07], [8.641, 1.862, 14.637], [7.669, 5.527, 14.78], [4.752, 5.188, 15.96], [6.045, 2.771, 14.943], [10.461, 8.091, 17.947], [0.532, 8.665, 14.236], [2.147, 8.084, 20.174], [7.786, 7.873, 14.141]]}, "structure_after_r2SCAN": {"cell_angstrom": [10.5, 10.5, 29.0], "elements": "O O O Si O Si O Si O O O Si Si O Si O Si O O Si O O O Si Si O O O Si Si O Si O Si O Si O Si O Si O O Si O Si O O O O Si O O O O O O O O O O Si O Si O Si O O O O O Si O O O O O Hf O Hf Hf Hf Hf O O O O Hf O O Hf O O Hf O O Hf O O Hf O O O Hf O O O O Hf O Hf Hf O O O Hf O Hf O Hf O Hf O O Hf O O O O O O O O O O Hf Hf O Hf O Hf O O Hf O O O Lu O Sr O Lu Sr Lu Lu O O O O O O Lu O Lu", "tags": "0001011001011100000101101101110001101010100110110100101011000011010100011111211122112121222222122211211121212212221112121112222121121121221221121111111111111111111", "positions_angstrom": [[5.747, 2.725, 7.55], [1.735, 3.892, 5.581], [0.318, 4.396, 7.728], [6.318, 3.001, 9.023], [6.294, 5.914, 7.41], [3.935, 4.664, 10.283], [0.664, 4.159, 10.377], [0.259, 4.372, 6.1], [9.318, 0.576, 5.32], [6.775, 5.119, 12.154], [5.131, 6.697, 5.314], [9.923, 7.665, 16.728], [1.155, 4.966, 9.064], [0.793, 7.403, 15.92], [8.843, 1.992, 5.98], [10.344, 5.91, 5.697], [7.461, 5.685, 8.512], [9.013, 8.357, 5.96], [1.593, 8.544, 7.684], [6.114, 9.317, 11.169], [6.5, 4.325, 5.359], [5.603, 8.879, 9.678], [2.284, 4.958, 15.013], [5.953, 2.95, 5.961], [1.495, 8.108, 9.238], [6.475, 7.802, 11.889], [3.918, 0.04, 8.546], [0.408, 3.404, 15.518], [1.613, 3.6, 14.441], [4.212, 8.938, 8.898], [9.634, 3.344, 5.49], [9.035, 6.769, 6.162], [1.346, 0.962, 8.352], [1.638, 3.425, 11.523], [3.089, 4.205, 11.566], [6.416, 5.857, 5.781], [0.54, 9.012, 10.133], [2.049, 9.017, 6.201], [6.981, 1.668, 9.618], [10.226, 0.905, 8.383], [7.275, 6.45, 9.912], [4.352, 7.884, 7.653], [3.193, 3.701, 6.309], [0.865, 6.578, 9.277], [6.247, 6.281, 11.233], [0.735, 9.336, 5.344], [3.004, 8.322, 9.803], [4.762, 6.033, 10.615], [9.304, 1.963, 7.549], [8.071, 0.987, 10.599], [8.743, 6.346, 7.734], [9.842, 10.011, 7.656], [0.939, 3.689, 12.956], [4.4, 3.028, 5.396], [9.958, 0.354, 12.921], [3.531, 5.275, 6.79], [5.068, 3.571, 9.869], [1.88, 1.901, 11.184], [7.236, 1.981, 5.645], [2.794, 10.474, 6.308], [9.833, 9.723, 6.056], [7.792, 6.409, 5.206], [8.552, 0.999, 13.416], [7.516, 10.365, 13.841], [3.943, 6.858, 6.417], [9.591, 0.963, 9.904], [7.516, 4.09, 8.829], [2.877, 2.571, 14.561], [2.828, 7.73, 5.603], [3.059, 2.506, 7.432], [2.815, 0.906, 7.661], [5.155, 10.212, 11.986], [8.957, 8.538, 15.809], [4.011, 5.653, 19.422], [9.455, 8.036, 13.122], [7.472, 3.227, 18.06], [0.125, 6.174, 23.509], [6.904, 5.964, 18.575], [0.033, 2.396, 19.686], [10.047, 1.729, 16.316], [1.876, 8.839, 22.404], [7.124, 6.175, 23.509], [8.858, 8.816, 20.256], [6.022, 8.409, 15.811], [7.126, 7.428, 21.926], [8.786, 1.039, 19.945], [8.874, 8.838, 22.407], [2.016, 9.648, 13.145], [7.123, 4.704, 22.121], [5.372, 3.588, 22.411], [0.124, 9.954, 22.122], [8.873, 5.027, 23.936], [7.126, 0.923, 23.515], [7.122, 2.177, 21.934], [-0.204, 3.714, 18.122], [0.125, 0.922, 23.516], [5.379, 10.276, 23.937], [1.874, 5.025, 23.939], [0.196, 7.548, 19.806], [1.857, 3.234, 20.154], [7.127, 9.956, 22.118], [5.397, 8.297, 20.249], [7.252, 7.503, 19.836], [8.038, 1.788, 12.0], [5.369, 2.22, 23.888], [7.285, 8.73, 18.195], [1.873, 7.468, 23.877], [3.524, 7.53, 19.654], [5.374, 7.47, 23.879], [3.623, 6.175, 23.507], [6.402, 1.976, 16.732], [3.621, 4.702, 22.119], [8.872, 10.274, 23.94], [8.876, 2.218, 23.888], [8.648, 4.845, 18.646], [2.65, 3.996, 17.509], [5.536, 9.515, 17.405], [1.872, 2.215, 23.89], [8.8, 10.196, 18.503], [5.372, 5.029, 23.933], [3.966, 3.884, 15.949], [4.832, 2.928, 17.613], [3.995, 8.488, 17.977], [1.872, 3.585, 22.414], [0.124, 7.427, 21.924], [3.625, 7.428, 21.924], [1.877, 10.273, 23.934], [8.251, 0.855, 16.857], [8.877, 7.468, 23.881], [9.052, 6.27, 19.977], [0.435, 10.828, 15.506], [0.124, 2.175, 21.932], [0.072, 1.009, 18.207], [6.359, 0.721, 18.618], [8.872, 3.587, 22.413], [3.67, 3.772, 19.249], [3.621, 2.176, 21.932], [5.377, 8.839, 22.405], [8.813, 3.524, 20.272], [3.627, 0.922, 23.515], [3.629, 9.955, 22.121], [1.434, 6.448, 18.791], [7.053, 2.194, 19.82], [0.124, 4.702, 22.122], [7.649, 9.909, 10.807], [5.421, 3.287, 20.273], [1.099, 5.29, 16.907], [5.153, 0.521, 16.166], [9.213, 7.723, 10.925], [2.793, 4.857, 9.12], [1.045, 10.562, 11.611], [3.985, 10.852, 13.961], [7.388, 4.126, 13.939], [6.373, 6.474, 16.541], [9.419, 6.163, 17.188], [8.637, 2.248, 14.494], [7.496, 5.957, 14.845], [4.648, 5.634, 16.06], [5.912, 3.192, 15.148], [10.152, 8.599, 18.076], [0.406, 9.027, 14.372], [1.87, 8.596, 20.303], [7.627, 8.263, 14.207]]}, "run_times": ["melt and quench of 2 cells with the learned potential PET-MAD, 64 runs (163 atoms): 2,035 to 5,457 s each on 4 vCPUs (AMD EPYC, Intel Xeon).", "r²SCAN relaxation, 127 runs (163 atoms): 138 to 1,285 s each on 16 vCPUs (AMD EPYC, Intel Xeon).", "HSE06 single point, 4 runs (163 atoms): 678 to 1,212 s each on 16 vCPUs (Intel Xeon)."]}